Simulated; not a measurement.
{"formula": "LaAuGa", "space_group": "P-6m2", "property": "Bader charges", "method": {"name": "r²SCAN, with Bader's analysis of the density", "program": "our DFT code", "known_error": "In our tests on over 100 crystals, our DFT code's and VASP's mean charges of an element differed by 0.01 e in the median, and by about 0.3 e at most, in perchlorates, where our DFT code's match a calculation with all the electrons."}, "notes": ["Sites are numbered by element in the order of the structure's list, and are given only where an element's atoms differ by 0.05 e or more.", "A Bader charge is not an oxidation state: in a salt it's usually smaller, and in an alloy it also counts how the atoms share the space.", "Our own script averages the atoms' charges, and gives any maximum of the density on a bond between two like atoms of a non-metal or metalloid to those atoms.", "Electrons between the atoms, as in an electride, count as an atom's unless the density has a maximum there.", "The values leave out spin–orbit coupling."], "values": {"mean_charges_e": {"La": 1.57, "Au": -1.27, "Ga": -0.3}, "charges_of_unlike_sites_e": {"La1": 1.62, "La2": 1.52}, "mean_basin_volumes_Å3": {"La": 22.1, "Au": 28.0, "Ga": 20.8}}, "structure": {"cell": {"a": 4.631, "c": 7.631}, "sites": [["La", "1a", 0, 0, 0], ["La", "1b", 0, 0, 0.5], ["Au", "2h", "1/3", "2/3", 0.2436], ["Ga", "2i", "2/3", "1/3", 0.2773]], "relaxed_in": "r²SCAN", "starting_structure": "a calculated one from the Alexandria database"}, "ground_state": {"method": "r²SCAN", "program": "our DFT code", "energy_above_hull_meV_per_atom": 22, "magnetic_order": "none"}, "notes_on_the_results": {"notes": ["The remaining notes are on the crystal's structure and ground state.", "The crystal lies 22 meV per atom above another structure of this formula, one from Alexandria in space group Imm2."]}, "run_times": {"this_property": ["Our DFT code, r²SCAN single point with Bader charges (6 atoms, 847 k-points): 27 s on 4 vCPUs (Intel Xeon)."]}}